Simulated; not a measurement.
{"formula": "MnGa2Se3S", "space_group": "P1", "property": "effective masses", "method": {"name": "r²SCAN without spin–orbit coupling or phonons, as the bare bands' conductivity masses, averaged over each edge's carriers at 300 K", "program": "The DFT code and BoltzTraP2 26.3.1", "known_error": "We have no test on magnets, whose masses depend strongly on the functional."}, "notes": ["A carrier's mass is the harmonic mean over directions.", "The distance to the next band is the least at one k-point, among the states within 0.1 eV of the edge.", "The moments are held in their order, which a real crystal may have lost at 300 K. Another order, even of nearly the same energy, can halve or double a heavy mass.", "The remaining notes are on the crystal's structure and ground state.", "r²SCAN can choose the wrong magnetic order, or give one to a crystal that really has none."], "caution": "The crystal's structure or ground state is in some doubt; see the notes after the results.", "values": {"electron_mass_mₑ": 0.67, "electron_masses_by_direction_mₑ": {"at 15° from [1−1−1]": 0.58, "at 16° from b": 0.64, "at 18° from the normal to the ab plane": 0.83}, "electron_density_of_states_mass_mₑ": 0.58, "effective_density_of_conduction_states_at_300_K_per_cm3": 1.1e+19, "distance_to_the_next_conduction_band_of_its_spin_eV": 0.09, "hole_mass_mₑ": 1.6, "hole_masses_by_direction_mₑ": {"at 14° from [011]": 0.76, "at 25° from the normal to the bc plane": 2.2, "at 8° from [1−11]": 9.9}, "hole_density_of_states_mass_mₑ": 2.5, "effective_density_of_valence_states_at_300_K_per_cm3": 9.8e+19, "distance_to_the_next_valence_band_of_its_spin_eV": 0.11}, "structure": {"cell": {"a": 5.617, "b": 5.674, "c": 6.647, "alpha": 115.18, "beta": 114.21, "gamma": 90.54}, "sites": [["Mn", "1a", 0, 0, 0], ["Ga", "1a", 0.2412, 0.7315, 0.4869], ["Ga", "1a", 0.4842, 0.4854, 0.9931], ["Se", "1a", 0.104, 0.5861, 0.7231], ["Se", "1a", 0.6048, 0.1196, 0.7238], ["Se", "1a", 0.8573, 0.8676, 0.2614], ["S", "1a", 0.372, 0.3828, 0.2475]], "relaxed_in": "r²SCAN", "starting_structure": "a calculated one from the Open Quantum Materials Database"}, "ground_state": {"method": "r²SCAN", "program": "dft", "energy_above_hull_meV_per_atom": 4, "magnetic_order": "antiferromagnetic"}, "notes_on_the_results": {"notes": ["The magnetic cell is twice as large as the crystal's primitive cell. That folds the bands, so the next band can be the same one, brought from another wavevector.", "The remaining notes are on the crystal's structure and ground state.", "Without a U, the gap in r²SCAN of a compound with moments on an open d shell can be several times too narrow."]}, "run_times": {"this_property": ["r²SCAN single point with band energies, 5 runs (14 atoms, 140 k-points, spin-polarised): from 70 s (bands at 85 k-points) to 1.9 min (bands at 320 k-points) on 16 vCPUs (AMD EPYC), summing to 8.2 min.", "BoltzTraP2, band interpolation and Boltzmann transport (14 atoms, 14 bands, 608 irreducible k-points): 15 s on 4 vCPUs (AMD EPYC).", "Together these used 2.2 vCPU-hours."]}}